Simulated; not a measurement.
{"material": "amorphous SiO₂/largely crystalline HfO₂ with an oxide layer of 75% Ce and 25% Al", "family": "dipole layers between amorphous silica and largely crystalline hafnia", "design": {"dopant": "Al", "codopant": "Ce", "share": 75}, "added_cations_1e14_per_cm2": {"Al": 1.81, "Ce": 5.44}, "method": "Learned potentials made this structure. NEP89 quenched the two films, and PET-MAD relaxed them, and then, with every mass set to 25 u, melted the middle of the stack at 5000 K, held it at 3200 K for 4.5 ps, cooled it to 1400 K in 9 ps and then to 100 K, and relaxed it. r²SCAN at 500 eV (PAW, Γ point, dipole correction) then relaxed it for up to 12 steps, towards 0.12 eV/Å. Atoms tagged 0 stayed where the potentials put them, and those tagged 2 moved as one body. The undoped stacks' and crystalline oxides' values were calculated beforehand in the DFT code, with the same PAW files. A threshold shift is the vacuum step of a blank, which is the same stack with a layer of HfO₂, less this stack's.", "check_against_measurements": "This method missed its check: for six elements, differences between mean shifts were 0.32 V off, where 0.25 was allowed and predicting no change gives 0.44. That supports a large change's direction, and not its size. The other quantities are unchecked. Measured with Al alone, in other stacks: +40 mV for each 10¹⁴/cm² (Suarez-Segovia et al., IEEE Electron Device Letters), and +0.12 V for 0.56 nm of its oxide (Zheng et al., IEEE Transactions on Electron Devices, 2022). No measured shift was compared for Ce.", "limits": "There is no silicon channel, gate metal or fixed charge, and the layer was put at the interface by hand. The potentials have no explicit long-range electrostatics. PET-MAD's energies favour large dipoles more than r²SCAN's do, so it probably exaggerates differences between layers. The slab's free faces can set its gap. The melt's height is fixed by an assumed volume for each oxide, which the added thickness mostly repeats.", "note": "This is one small glass. Its step scatters from glass to glass by 0.6 to 1.2 V, depending on the layer, so only the mean of many is a prediction. A state's shares are as the DFT code divides it among the atoms, and another division would give other shares.", "zero_of_the_shifts": "The blank only adds HfO₂ to HfO₂, which should shift nothing, yet its vacuum step lies 0.26 ± 0.05 V from that of the stack with no layer, for an unknown cause. So the zero of these shifts is unsure by about that much, and those from the blank were mostly more negative than the measured ones.", "threshold_shift_of_all_cells_V": {"mean": -0.369, "standard_error": 0.062, "cells": 121, "mean_from_the_stack_with_no_layer": -0.102}, "r2SCAN": {"vacuum_step_hafnia_less_silica_eV": 0.364, "slab_gap_eV": 0.4, "highest_filled_state_shares": {"Si": 0.0, "O": 0.96, "Hf": 0.04, "Ce": 0.0, "Al": 0.0}, "lowest_empty_state_shares": {"Si": 0.0, "O": 0.03, "Hf": 0.0, "Ce": 0.96, "Al": 0.0}, "threshold_shift_V": -1.891, "largest_force_left_eV_per_angstrom": 0.148, "dopants": {"Al": {"effective_coordination_number": 4.14, "oxygen_bond_angstrom": 1.781, "share_of_its_oxygens_on_Si": 0.33, "share_of_its_oxygens_on_Hf": 0.56}, "Ce": {"effective_coordination_number": 4.81, "oxygen_bond_angstrom": 2.198, "share_of_its_oxygens_on_Si": 0.38, "share_of_its_oxygens_on_Hf": 0.62}}, "Si_O_Si_bridges": 41, "oxygens_on_one_Si": 14, "O_O_bonds": 0}, "structure_from_the_learned_potentials": {"cell_angstrom": [10.5, 10.5, 30.0], "elements": "Si Si O O Si O Si O Si Si O O O O O O Si O O Si O O Si O O O O O Si O O O O Si O O Si Si O O Si O Si Si O O Si Si O O O O O O Si O O O O O O O Si O O Si O Si Si O O Si O O O Hf Hf O Hf Hf O Hf Hf O O O O O O Hf O O O O O O O O O Hf Hf O O O Hf Hf O O O Hf O O O O Hf O Hf O O Hf Hf O Hf Hf Hf Hf O O O O O Hf O Hf O O O O O Hf O O O Hf O O Ce O O Ce Al O Ce O O O O Ce O Al O Ce O O O O Ce", "tags": "10101111000111100010000110110000000110011110001110101001110001100001000111221222111212212211122122212112111212222121112212112121112222112121112211111111111111111111111", "positions_angstrom": [[8.755, 2.717, 11.92], [3.743, 7.962, 6.517], [0.204, 7.325, 14.696], [6.683, 7.696, 8.412], [7.891, 6.922, 11.713], [1.179, 7.732, 9.89], [6.159, 9.281, 12.29], [2.773, 5.673, 9.681], [7.82, 4.75, 7.57], [2.595, 2.684, 7.846], [5.491, 1.182, 6.683], [10.5, 9.758, 13.044], [4.296, 3.554, 15.718], [7.308, 9.581, 16.138], [5.98, 9.833, 10.759], [7.615, 5.301, 9.088], [2.109, 6.927, 8.826], [10.08, 1.79, 8.683], [6.437, 6.685, 10.88], [6.416, 6.373, 9.296], [4.412, 10.348, 8.645], [3.906, 3.559, 8.166], [4.159, 0.345, 7.109], [4.907, 8.295, 12.564], [5.014, 8.646, 16.044], [9.396, 4.462, 7.407], [5.051, 3.272, 13.099], [4.756, 1.585, 11.061], [6.806, 7.455, 6.8], [1.114, 6.364, 7.694], [6.284, 1.548, 9.18], [2.072, 2.208, 9.283], [2.573, 7.153, 5.665], [4.028, 4.717, 9.287], [5.128, 5.672, 8.634], [9.986, 3.116, 10.814], [10.076, 8.129, 9.929], [6.64, 1.864, 7.614], [7.368, 5.939, 6.545], [3.744, 6.939, 18.474], [10.137, 0.082, 11.737], [9.175, 7.056, 10.734], [3.442, 9.125, 15.901], [9.496, 8.738, 6.872], [3.752, 9.564, 6.217], [1.523, 3.654, 7.173], [5.327, 4.036, 14.556], [0.518, 2.092, 9.974], [4.689, 4.199, 10.722], [0.493, 5.216, 5.477], [8.088, 5.718, 12.69], [6.892, 3.44, 7.337], [7.152, 3.01, 11.456], [9.544, 8.254, 8.433], [1.056, 6.641, 6.102], [7.584, 8.402, 12.394], [9.771, 9.56, 10.547], [0.85, 0.954, 11.078], [3.296, 7.754, 8.081], [2.926, 1.389, 6.956], [8.011, 1.134, 7.217], [2.544, 9.251, 17.2], [5.513, 2.955, 11.576], [10.473, 7.84, 5.92], [5.292, 7.533, 6.184], [9.605, 1.288, 7.189], [10.063, 10.273, 6.807], [5.284, 0.52, 9.916], [0.107, 3.94, 6.469], [7.954, 8.522, 6.33], [10.096, 2.412, 6.08], [1.774, 6.981, 14.592], [2.414, 0.84, 19.09], [6.142, 1.693, 16.367], [1.86, 4.06, 22.706], [8.58, 0.559, 24.088], [6.96, 5.552, 18.988], [4.578, 7.564, 22.512], [3.333, 0.561, 24.097], [5.994, 2.31, 22.987], [0.628, 7.508, 18.701], [8.943, 10.294, 17.571], [1.788, 4.154, 19.939], [9.831, 4.063, 22.502], [3.174, 2.683, 20.619], [9.83, 0.562, 22.506], [4.629, 2.314, 24.464], [5.817, 9.304, 20.882], [4.579, 0.565, 22.51], [0.747, 5.811, 22.988], [3.403, 9.24, 20.165], [6.282, 7.752, 18.913], [0.473, 2.824, 20.754], [9.828, 7.562, 22.502], [1.859, 7.563, 22.707], [9.262, 8.352, 16.722], [9.877, 2.314, 24.462], [7.437, 9.312, 24.511], [7.436, 5.807, 24.516], [6.686, 2.121, 18.276], [5.994, 9.311, 22.99], [3.736, 0.198, 15.445], [7.798, 6.885, 14.977], [2.186, 2.311, 24.523], [4.51, 7.533, 20.21], [5.785, 0.085, 15.358], [7.842, 3.645, 19.318], [2.188, 9.312, 24.522], [0.694, 9.071, 20.853], [3.332, 7.561, 24.099], [7.109, 0.561, 22.696], [4.579, 4.068, 22.512], [1.859, 0.561, 22.709], [3.273, 5.43, 20.469], [0.746, 2.311, 22.991], [4.806, 1.253, 18.558], [7.058, 7.569, 16.646], [8.589, 1.892, 17.351], [9.878, 9.307, 24.462], [8.583, 7.557, 24.088], [9.465, 4.172, 20.377], [7.436, 2.308, 24.511], [4.05, 0.797, 20.359], [1.621, 9.404, 19.022], [0.745, 9.31, 22.99], [9.954, 7.521, 20.375], [7.109, 4.061, 22.697], [5.517, 4.018, 18.605], [5.814, 5.797, 20.755], [8.326, 6.277, 17.72], [7.106, 7.559, 22.704], [3.332, 4.061, 24.098], [9.878, 5.808, 24.459], [8.582, 4.058, 24.087], [8.49, 5.987, 20.366], [0.544, 5.676, 20.905], [4.629, 5.812, 24.474], [2.007, 6.071, 15.928], [2.186, 5.812, 24.518], [4.708, 3.964, 20.475], [2.728, 8.297, 14.704], [9.579, 0.276, 15.547], [4.631, 9.314, 24.468], [5.992, 5.809, 22.995], [8.707, 8.807, 19.501], [7.251, 0.23, 18.793], [10.371, 6.233, 17.033], [0.092, 4.557, 18.685], [1.22, 2.289, 16.124], [2.955, 1.758, 17.169], [7.035, 9.204, 19.662], [2.728, 3.801, 18.142], [4.144, 6.343, 12.471], [2.187, 6.297, 13.177], [4.834, 5.606, 14.27], [9.51, 4.755, 15.566], [5.945, 5.954, 17.061], [3.896, 5.391, 17.085], [5.741, 2.198, 20.826], [8.204, 5.141, 14.355], [6.889, 4.082, 14.86], [9.203, 8.91, 14.543], [6.307, 10.41, 13.432], [8.863, 1.072, 11.966], [9.05, 3.295, 13.395], [0.167, 0.002, 18.29], [9.713, 2.513, 15.601]]}, "structure_after_r2SCAN": {"cell_angstrom": [10.5, 10.5, 30.0], "elements": "Si Si O O Si O Si O Si Si O O O O O O Si O O Si O O Si O O O O O Si O O O O Si O O Si Si O O Si O Si Si O O Si Si O O O O O O Si O O O O O O O Si O O Si O Si Si O O Si O O O Hf Hf O Hf Hf O Hf Hf O O O O O O Hf O O O O O O O O O Hf Hf O O O Hf Hf O O O Hf O O O O Hf O Hf O O Hf Hf O Hf Hf Hf Hf O O O O O Hf O Hf O O O O O Hf O O O Hf O O Ce O O Ce Al O Ce O O O O Ce O Al O Ce O O O O Ce", "tags": "10101111000111100010000110110000000110011110001110101001110001100001000111221222111212212211122122212112111212222121112212112121112222112121112211111111111111111111111", "positions_angstrom": [[8.67, 2.7, 11.843], [3.743, 7.962, 6.517], [0.048, 7.083, 14.396], [6.683, 7.696, 8.412], [7.871, 6.889, 11.662], [1.189, 7.734, 9.892], [6.203, 9.296, 12.257], [2.776, 5.683, 9.677], [7.82, 4.75, 7.57], [2.595, 2.684, 7.846], [5.491, 1.182, 6.683], [10.468, 9.803, 13.075], [4.102, 3.712, 15.555], [7.1, 9.318, 16.3], [6.05, 9.864, 10.734], [7.615, 5.301, 9.088], [2.109, 6.927, 8.826], [10.08, 1.79, 8.683], [6.396, 6.693, 10.866], [6.416, 6.373, 9.296], [4.412, 10.348, 8.645], [3.906, 3.559, 8.166], [4.159, 0.345, 7.109], [4.879, 8.399, 12.509], [4.836, 8.406, 15.78], [9.396, 4.462, 7.407], [5.018, 3.096, 13.089], [4.693, 1.559, 11.017], [6.806, 7.455, 6.8], [1.114, 6.364, 7.694], [6.284, 1.548, 9.18], [2.072, 2.208, 9.283], [2.573, 7.153, 5.665], [4.028, 4.717, 9.287], [5.128, 5.672, 8.634], [9.943, 3.121, 10.788], [10.078, 8.134, 9.93], [6.64, 1.864, 7.614], [7.368, 5.939, 6.545], [3.358, 7.105, 18.358], [10.129, 0.096, 11.75], [9.162, 7.048, 10.693], [3.31, 8.954, 15.578], [9.496, 8.738, 6.872], [3.752, 9.564, 6.217], [1.523, 3.654, 7.173], [5.21, 4.027, 14.447], [0.508, 2.103, 9.983], [4.649, 4.182, 10.717], [0.493, 5.216, 5.477], [8.089, 5.652, 12.576], [6.892, 3.44, 7.337], [7.08, 2.99, 11.36], [9.544, 8.254, 8.433], [1.056, 6.641, 6.102], [7.578, 8.363, 12.342], [9.803, 9.559, 10.553], [0.837, 0.98, 11.094], [3.296, 7.754, 8.081], [2.926, 1.389, 6.956], [8.011, 1.134, 7.217], [2.345, 9.204, 16.825], [5.45, 2.925, 11.553], [10.473, 7.84, 5.92], [5.292, 7.533, 6.184], [9.605, 1.288, 7.189], [10.063, 10.273, 6.807], [5.286, 0.518, 9.906], [0.107, 3.94, 6.469], [7.954, 8.522, 6.33], [10.096, 2.412, 6.08], [1.599, 6.707, 14.459], [2.203, 0.552, 18.911], [6.122, 1.593, 16.214], [1.583, 3.883, 22.498], [8.303, 0.382, 23.879], [6.691, 5.388, 18.814], [4.301, 7.388, 22.304], [3.056, 0.384, 23.889], [5.717, 2.134, 22.779], [0.433, 7.243, 18.52], [8.792, 10.147, 17.516], [1.447, 3.747, 19.63], [9.554, 3.887, 22.293], [2.921, 2.43, 20.408], [9.553, 0.385, 22.297], [4.352, 2.138, 24.255], [5.606, 9.162, 20.656], [4.302, 0.388, 22.301], [0.47, 5.634, 22.779], [3.154, 9.104, 20.123], [6.044, 7.607, 18.724], [0.123, 2.569, 20.559], [9.551, 7.386, 22.294], [1.582, 7.386, 22.499], [9.434, 8.312, 16.488], [9.6, 2.137, 24.253], [7.16, 9.135, 24.303], [7.16, 5.63, 24.308], [6.448, 1.939, 18.21], [5.717, 9.134, 22.781], [3.698, 0.002, 15.13], [7.678, 6.776, 14.864], [1.91, 2.135, 24.314], [4.35, 7.482, 20.019], [5.741, -0.052, 15.336], [7.53, 3.519, 19.183], [1.911, 9.135, 24.314], [0.47, 8.855, 20.603], [3.055, 7.385, 23.891], [6.832, 0.384, 22.488], [4.302, 3.892, 22.304], [1.582, 0.385, 22.501], [2.978, 5.043, 19.766], [0.469, 2.134, 22.783], [4.59, 0.957, 18.288], [6.62, 7.326, 16.423], [8.47, 1.755, 17.406], [9.601, 9.131, 24.254], [8.306, 7.381, 23.88], [9.175, 4.014, 20.22], [7.159, 2.132, 24.302], [3.85, 0.589, 20.144], [1.519, 9.044, 18.82], [0.468, 9.134, 22.782], [9.738, 7.315, 20.181], [6.832, 3.885, 22.489], [5.221, 3.801, 18.421], [5.467, 5.634, 20.537], [7.986, 6.205, 17.506], [6.829, 7.382, 22.495], [3.055, 3.884, 23.89], [9.601, 5.632, 24.25], [8.305, 3.882, 23.878], [8.205, 5.845, 20.163], [0.286, 5.457, 20.682], [4.352, 5.635, 24.265], [1.802, 5.944, 15.872], [1.909, 5.635, 24.31], [4.431, 3.748, 20.285], [2.639, 8.005, 14.406], [9.09, 0.209, 15.43], [4.354, 9.137, 24.26], [5.715, 5.632, 22.786], [8.516, 8.611, 19.226], [7.094, 0.108, 18.748], [10.076, 6.119, 16.846], [-0.239, 4.33, 18.481], [0.895, 1.929, 15.79], [2.523, 1.306, 16.951], [6.853, 9.032, 19.456], [2.279, 3.34, 17.812], [3.931, 6.535, 12.393], [2.092, 5.912, 13.116], [4.892, 5.57, 13.842], [9.366, 4.625, 15.448], [5.503, 5.795, 16.985], [3.483, 5.159, 17.246], [5.511, 2.004, 20.56], [8.11, 5.023, 14.21], [6.759, 4.078, 14.825], [9.12, 8.785, 14.481], [6.415, 10.346, 13.457], [8.818, 1.062, 11.888], [8.867, 3.276, 13.326], [0.104, -0.281, 18.053], [9.376, 2.373, 15.546]]}, "run_times": ["melt and quench of 2 cells with the learned potential PET-MAD, 64 runs (167 atoms): 2,063 to 5,557 s each on 4 vCPUs (AMD EPYC, Intel Xeon).", "r²SCAN relaxation, 128 runs (167 atoms): 404 to 10,695 s each on 16 vCPUs (AMD EPYC, Intel Xeon).", "HSE06 single point, 3 runs (167 atoms): 471 to 1,102 s each on 16 vCPUs (AMD EPYC, Intel Xeon)."]}